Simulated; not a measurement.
{"formula": "Y3O", "space_group": "P6_322", "property": "magnetic moments under pressure", "method": {"name": "r²SCAN, from cells of slightly less and more volume with the shape and atoms relaxed, at 0 K", "program": "dft", "known_error": "In our tests of r²SCAN on three strongly magnetic metals, the net moment's fall with pressure was within 12% of the measured one in two of them, but three times too small in YFe₂, and in 29 crystals whose d ln m/d ln V was 1 or more, another meta-GGA found no magnetic order in half, and typically differed by a factor of two in the rest."}, "notes": ["The remaining notes are on the crystal's structure and ground state.", "r²SCAN can give a metal moments that are too large, or that the real one lacks, and can choose the wrong order."], "structure": {"cell": {"a": 6.138, "c": 5.734}, "sites": [["Y", "6g", 0.3501, 0, 0], ["O", "2c", "1/3", "2/3", 0.25]], "relaxed_in": "r²SCAN", "starting_structure": "a calculated one from the Alexandria database"}, "values": {"log_moment_slope_with_log_volume": -0.22, "hydrostatic_bulk_modulus_GPa": 69.6}, "ground_state": {"method": "r²SCAN", "program": "dft", "energy_above_hull_meV_per_atom": 94, "magnetic_order": "antiferromagnetic"}, "notes_on_the_results": {"notes": ["With 2% less and more volume (steps of 0.02 in ln V), and the shape and atoms relaxed, in the same magnetic order, the pressure changes by +1.44 and −1.34 GPa, which is a bulk modulus of 69.6 GPa. Each 1% of volume changes a by 0.33% and c by 0.34%.", "The integral of the spin density's size, which is 0.49 μB per atom, changes by +0.45% when squeezed and by −0.45% when stretched, so d ln m/d ln V is −0.22."]}, "run_times": {"this_property": ["r²SCAN relaxation in a fixed cell, 5 runs (16 atoms, 320 k-points, spin-polarised): from 29 s (1 step) to 53 s (4 steps) on 16 vCPUs (AMD EPYC), summing to 3.1 min."]}}